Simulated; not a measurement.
{"formula": "Ni2MnSn", "space_group": "Fm-3m", "property": "relaxed structure and ground state", "method": {"name": "PBE", "program": "VASP 6.6.1", "in_general": "The crystal is relaxed with density functional theory in VASP, a plane-wave PAW code, using PBE, a GGA functional, with spin. DFT starts from a learned potential's guess (PET-MAD or PET-OMat) where that lies near the starting structure, and from the starting structure too where the guess goes far. A few collinear magnetic orders are tried wherever a moment survives, and the relaxation keeps the starting symmetry unless such an order lowers it. All this is at 0 K, for perfectly ordered crystals, without zero-point energy, spin–orbit coupling, a Hubbard U or long-range dispersion forces. VASP gives the energies, forces and stresses, and our own optimiser moves the atoms and the cell, with the stress corrected for the finite cutoff."}, "values": {"volume_Å3_per_atom": 13.91, "density_g_per_cm3": 8.69, "formation_energy_eV_per_atom": -0.15, "band_gap_eV": 0.0, "magnetic_order": "ferromagnetic", "net_spin_moment_μB_per_formula_unit": 4.07, "largest_atomic_spin_moment_μB": 3.54}, "structure": {"cell": {"a": 6.06}, "sites": [["Ni", "8c", 0.25, 0.25, 0.25], ["Mn", "4a", 0, 0, 0], ["Sn", "4b", 0.5, 0.5, 0.5]], "relaxed_in": "PBE", "starting_structure": "a measured one from the Crystallography Open Database", "before_relaxation": {"space_group": "Fm-3m", "cell": {"a": 6.06}, "sites": [["Ni", "8c", 0.25, 0.25, 0.25], ["Mn", "4a", 0, 0, 0], ["Sn", "4b", 0.5, 0.5, 0.5]]}}, "measured": ["Measured at an unlisted temperature: a = 6.060 Å (Physica Status Solidi, Sectio A: Applied Research 76, K117, 1983; COD 1537755). The relaxed volume is the same."], "notes_on_the_results": {"notes": ["Relaxed Ni₂MnSn: space group Fm-3m, 4 atoms in the primitive cell, 13.91 Å³ per atom, 8.69 g/cm³", "Neighbours: Ni has 4 Sn at 2.62 Å, 4 Mn at 2.62 Å and 6 Ni at 3.03 Å. Mn has 8 Ni at 2.62 Å and 6 Sn at 3.03 Å. Sn has 8 Ni at 2.62 Å and 6 Mn at 3.03 Å.", "Formation energy: −0.150 eV per atom, from ferromagnetic fcc Ni (space group Fm-3m), α-Mn (space group I-43m, taken as ferrimagnetic, unlike the real metal) and grey Sn (space group Fd-3m).", "Magnetism: ferromagnetic, with a net moment of 4.07 μB per formula unit (μ₀M = 0.853 T). The moments within atomic spheres, whose radii are about 0.4 of each atom's shortest bond and so grow with it, are Ni 0.24, Mn 3.54 μB.", "This is the lowest state found from five collinear starts. On the structure relaxed from parallel spins, rougher runs with fewer k-points give the states these energies in meV per Mn, by the share of Mn–Mn pairs that are opposed: parallel, 0; 1/4 at 4.28 Å and half at 6.06 Å, +49; 2/3 at 4.28 Å and 1/3 at 6.06 Å, +61; half at 4.28 Å and all at 6.06 Å, +69. With each relaxed and with the full k-points, the best other state of short period lies 68 meV per Mn higher. An order that turns over less often, as with two layers up and two down, or unevenly, as with one spin in four, lies closer to parallel spins, at +49 meV per Mn in the rougher runs, but isn't counted as the best other state. The list leaves out further states, from +85 up.", "Band gap (PBE): none, so it is a metal. The density of states at the Fermi level, averaged over about 0.1 eV, is 0.63 per eV per atom. Its spin polarisation is 24%, in favour of the minority spin."]}, "run_times": {"this_calculation": ["VASP, PBE single point, 6 runs (spin-polarised): from 16 s (4 atoms, 5×5×5 k-mesh, light settings) to 3.2 min (8 atoms, 500 k-points) on 16 vCPUs, summing to 6.5 min.", "VASP, PBE single point, 2 runs (16 atoms, 128 k-points, spin-polarised, light settings): 3.1 to 4.1 min each on 32 vCPUs (AMD EPYC).", "The learned potential PET-OMat, finite-difference Hessian to precondition DFT's relaxation, 3 runs: from 10 s (4 atoms) to 12 s (8 atoms) on 4 vCPUs (AMD EPYC), summing to 33 s.", "VASP, PBE relaxation, 3 runs (spin-polarised): from 46 s (4 atoms, 7×7×7 k-mesh, 2 steps) to 5.1 min (8 atoms, 196 k-points, 3 steps) on 16 vCPUs, summing to 7.4 min.", "VASP, PBE single point with band energies (4 atoms, 2,000 k-points, bands at 72 k-points, spin-polarised): 52 s on 16 vCPUs (Intel Xeon).", "Together these used 7.8 vCPU-hours."]}}